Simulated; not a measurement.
{"formula": "CrHfN2", "space_group": "I4_1/amd", "property": "Bader charges", "method": {"name": "r²SCAN, with Bader's analysis of the density", "program": "our DFT code", "known_error": "In our tests on over 100 crystals, our DFT code's and VASP's mean charges of an element differed by 0.01 e in the median, and by about 0.3 e at most, in perchlorates, where our DFT code's match a calculation with all the electrons."}, "notes": ["A Bader charge is not an oxidation state: in a salt it's usually smaller, and in an alloy it also counts how the atoms share the space.", "Our own script averages the atoms' charges, and gives any maximum of the density on a bond between two like atoms of a non-metal or metalloid to those atoms.", "Electrons between the atoms, as in an electride, count as an atom's unless the density has a maximum there.", "The values leave out spin–orbit coupling.", "The remaining notes are on the crystal's structure and ground state.", "r²SCAN can give a metal moments that are too large, or that the real one lacks, and can choose the wrong order.", "r²SCAN puts the magnetic metals Cr, Fe and Co too low in energy beside many of their compounds, so this crystal's energy above the hull may be too high."], "values": {"mean_charges_e": {"Cr": 1.42, "Hf": 2.24, "N": -1.83}, "mean_basin_volumes_Å3": {"Cr": 8.7, "Hf": 10.3, "N": 11.6}}, "structure": {"origin_choice": 2, "cell": {"a": 4.419, "c": 8.648}, "sites": [["Cr", "4a", 0, 0.75, 0.125], ["Hf", "4b", 0, 0.25, 0.375], ["N", "8e", 0, 0.25, 0.1204]], "relaxed_in": "r²SCAN", "starting_structure": "a calculated one from the Alexandria database"}, "ground_state": {"method": "r²SCAN", "program": "our DFT code", "energy_above_hull_meV_per_atom": 38, "magnetic_order": "ferromagnetic"}, "run_times": {"this_property": ["Our DFT code, r²SCAN single point with Bader charges (8 atoms, 1,024 k-points, spin-polarised): 40 s on 4 vCPUs (AMD EPYC)."]}}